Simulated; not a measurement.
{"formula": "Bi4Ti3O12", "space_group": "Pc", "property": "orbital make-up of the electronic states", "method": {"name": "r²SCAN, with Löwdin's projections of the states", "program": "our DFT code", "known_error": "In our tests on 61 crystals, our DFT code and VASP agreed within 0.05 eV on a centre and 1 point on a share nine times in ten, but another choice of orbitals often changes a share by 10 to 60% of itself, and typically moves a centre by 0.1 eV, or by 0.3 for an early metal's d and 0.7 for a metal's p."}, "notes": ["Our DFT code projects the states on free atoms' orbitals, made orthogonal by Löwdin's method, and our own script averages over energy, so counts and shares are approximate.", "A shell's centre is the mean energy of the middle 80% of its filled states, over all its element's atoms, and its marks are the means around their 10% and 90% points. Its count includes its share of the bonds, so a formally empty shell has one too.", "What a shell has below the lowest energy that is counted, as in the 2s bands of N, O and F, is left out, so its count can be short.", "Energies are from the valence-band top, and states are counted down to −12 eV, or −17 for Bi 6s. A shell may have gaps between its marks, so its centre is a mean and needn't be a level. Weight in a distant band can pull a mark far out, and the centre too.", "The shares of the highest filled and the lowest empty state are means over any states that are degenerate with them. Those within 0.3 eV can differ, since a flatter band nearby can outweigh that state.", "The rest of the states lies in shells that aren't named, such as most elements' outer s, or in no orbital, as between the atoms. Most metals' empty p shells aren't projected on, so their neighbours' counts and shares take in part of that weight.", "These states are calculated without spin–orbit coupling, which would split Bi 6p.", "The remaining notes are on the crystal's structure and ground state.", "With spin–orbit coupling a gap in r²SCAN is usually too narrow, so it needn't be nearer the real one than the gap without."], "caution": "The crystal's structure or ground state is in some doubt; see the notes after the results.", "values": {"filled_shells": {"Bi 6s": {"electrons_per_atom": 1.8, "centre_eV": -8.11, "lower_mark_eV": -9.9, "upper_mark_eV": -0.9}, "Bi 6p": {"electrons_per_atom": 1.3, "centre_eV": -3.71, "lower_mark_eV": -5.1, "upper_mark_eV": -1.4}, "Ti 3d": {"electrons_per_atom": 2.0, "centre_eV": -3.24, "lower_mark_eV": -4.8, "upper_mark_eV": -1.4}, "O 2p": {"electrons_per_atom": 4.9, "centre_eV": -2.56, "lower_mark_eV": -4.8, "upper_mark_eV": -0.8}}, "shares_within_0.3_eV_of_the_valence_band_top_percent": {"O 2p": 82, "Bi 6s": 12, "Ti 3d": 3, "Bi 6p": 2, "the rest": 2}, "shares_within_0.3_eV_of_the_conduction_band_bottom_percent": {"Ti 3d": 90, "O 2p": 6, "Bi 6p": 2, "the rest": 1}, "shares_of_the_highest_filled_state_percent": {"O 2p": 87, "Bi 6s": 8, "Bi 6p": 1, "Ti 3d": 1, "the rest": 3}, "shares_of_the_lowest_empty_state_percent": {"Ti 3d": 93, "O 2p": 4, "Bi 6p": 2, "the rest": 1}}, "structure": {"cell": {"a": 16.788, "b": 5.411, "c": 5.464, "beta": 99.34}, "sites": [["Bi", "2a", 0, 0.227, 0], ["Bi", "2a", 0.154, 0.2712, 0.5817], ["Bi", "2a", 0.446, 0.2465, 0.7438], ["Bi", "2a", 0.7114, 0.25, 0.8806], ["Ti", "2a", 0.3226, 0.2508, 0.2317], ["Ti", "2a", 0.5814, 0.2524, 0.3575], ["Ti", "2a", 0.8346, 0.2521, 0.4901], ["O", "2a", 0.0782, 0.4896, 0.8176], ["O", "2a", 0.0784, 0.01, 0.3177], ["O", "2a", 0.2183, 0.3041, 0.1861], ["O", "2a", 0.3347, 0.0352, 0.5379], ["O", "2a", 0.3585, 0.4839, 1.0007], ["O", "2a", 0.4656, 0.1856, 0.3481], ["O", "2a", 0.5661, 0.4634, 0.6677], ["O", "2a", 0.6004, 0.0265, 0.1247], ["O", "2a", 0.6984, 0.3228, 0.4673], ["O", "2a", 0.8, 0.0281, 0.2179], ["O", "2a", 0.8276, 0.4516, 0.8028], ["O", "2a", 0.9397, 0.1909, 0.5528]], "relaxed_in": "r²SCAN", "starting_structure": "a calculated one from the Materials Project"}, "ground_state": {"method": "r²SCAN", "program": "our DFT code", "energy_above_hull_meV_per_atom": 0, "magnetic_order": "none"}, "notes_on_the_results": {"notes": ["The remaining notes are on the crystal's structure and ground state.", "The ground state's band edges weren't searched for again with spin–orbit coupling, so its gap with that may be too wide.", "Without spin–orbit coupling, a wide gap in r²SCAN of an oxide of Bi is typically within about 10% of the measured edge of absorption."]}, "run_times": {"this_property": ["Our DFT code, r²SCAN single point with density of states (38 atoms, 75 k-points, 440-point k-mesh for the density of states): 3.0 min on 16 vCPUs (AMD EPYC)."]}}